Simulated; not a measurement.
{"formula": "MgFe2O5", "space_group": "Cmcm", "property": "relaxed structure and formation energy", "method": {"name": "r²SCAN+U (U = 2.5 eV on Fe)", "program": "dft", "known_error": "On oxides and halides with a U in our tests, it missed measured formation enthalpies by 0.03 eV per atom and volumes by 1% on average. Its competing phases and elements may have used any of our builds. Put on one zero, their energies agreed within 0.13 meV per atom in nine of ten, but about one magnetic run in fifty ended in another state."}, "notes": ["A learned potential took the relaxation's first steps, and DFT finished it. No distortion of lower symmetry was looked for, except any that an order of spins or orbitals brings, so the crystal may be unstable against one.", "The hull is built from a list of measured and predicted phases of these elements, in the same method. Most of those were relaxed by a learned potential and then loosely by DFT, which in a few left the potential's cell as it was.", "The energies of the metals with a U, and of O₂, F₂ and Cl₂, each have a shift that is fitted to measured formation enthalpies.", "A label such as O1 counts that element's sites, in the structure's order.", "The formation energy is relative to hcp Mg, Fe's fitted energy and O₂'s fitted energy.", "The relaxed crystal is itself among the listed phases, one from the Materials Project.", "Its gap is called direct or indirect in the zone of the magnetic cell, which is twice as large as the crystal's primitive cell and folds its bands.", "In our tests on oxides, the gap in r²SCAN with a U missed measured ones by 0.5 eV on average, and was about as often too wide as too narrow.", "r²SCAN+U can choose the wrong magnetic order, or give one to a crystal that really has none."], "caution": "Some of these results are doubtful; see the notes after them.", "structure": {"cell": {"a": 3.943, "b": 9.425, "c": 9.483}, "sites": [["Mg", "4c", 0, 0.2088, 0.25], ["Fe", "8f", 0, 0.1389, 0.5582], ["O", "4c", 0, 0.7818, 0.25], ["O", "8f", 0, 0.0446, 0.1146], ["O", "8f", 0, 0.3095, 0.0537]], "relaxed_in": "r²SCAN+U (U = 2.5 eV on Fe)", "before_relaxation": {"source": "a calculated one from the Alexandria database", "space_group": "Cmcm", "cell": {"a": 3.896, "b": 9.756, "c": 9.779}, "sites": [["Mg", "4c", 0, 0.2027, 0.25], ["Fe", "8f", 0, 0.1385, 0.5613], ["O", "4c", 0, 0.7845, 0.25], ["O", "8f", 0, 0.0465, 0.114], ["O", "8f", 0, 0.3086, 0.058]]}}, "values": {"formation_energy_eV_per_atom": -1.691, "energy_above_hull_meV_per_atom": 156, "band_gap_eV": 0.24, "gap_is_direct": false, "least_direct_gap_eV": 0.43, "density_g_per_cm3": 4.07, "volume_Å3_per_atom": 11.01, "magnetic_order": "antiferromagnetic", "kind_of_order_is_decided_in_this_method": true, "net_moment_μB_per_formula_unit": 0.0, "dimensions_of_bonding": 3, "is_polar": false, "nearest_neighbours_Å": {"Fe–O": 1.81, "Mg–O": 2.01}, "neighbours": {"Mg": "6 O (2 at 2.01 and 4 at 2.09 Å)", "Fe": "6 O at 1.81 to 2.03 Å [FeO₆ octahedron, uneven bonds, angles 78 to 104°]", "O1": "2 Fe at 1.97 Å and 2 Mg at 2.09 Å", "O2": "2 Fe at 1.81 and 1.86 Å and 1 Mg at 2.01 Å", "O3": "3 Fe (1 at 1.93 and 2 at 2.03 Å) and 1 Mg at 2.09 Å"}, "shortest_distances_of_other_pairs_Å": {"Fe–Fe": 2.84, "Mg–Fe": 3.0, "Mg–Mg": 3.94}, "lowest_mixture_of_other_formulas": [{"formula": "MgFe2O4", "space_group": "P4_122", "share_of_atoms": 0.875, "formation_energy_eV_per_atom": -2.111, "structure_is_from": "the Materials Project"}, {"formula": "O2", "share_of_atoms": 0.125}], "energy_above_that_mixture_meV_per_atom": 156}, "notes_on_the_results": {"notes": ["Through its 6 O, Mg shares edges with 6 Fe, and corners with 2 Mg (Mg–O–Mg 142°) and 2 Fe. Through its 6 O, Fe shares edges with 3 Mg and 3 Fe, and corners with 1 Mg and 3 Fe (Fe–O–Fe 135 to 152°).", "Another structure of this formula, one from the Materials Project in space group Cc, lies 1 meV per atom above the crystal, which counts as a tie, and its volume is about 9% smaller.", "In its magnetic order, a distortion shifts atoms by up to 0.01 Å, which is averaged out in the structure that is given.", "Occupations of the d shells' natural orbitals, out of 1 for each spin, with U = 2.5 eV on Fe: Fe, majority 0.99 × 3, 0.97, 0.72 and minority 0.36, 0.31, 0.18, 0.16, 0.12.", "The electrons with a U may settle in several states, and this is the lowest that a search found in this cell."]}, "run_times": {"relaxation_and_ground_state": ["The learned potential PET-OMat, first guess at the structure, which DFT may not use (16 atoms): 12 s on 4 vCPUs (AMD EPYC).", "r²SCAN+U single point, 9 runs (spin-polarised): from 15 s (16 atoms, 48 k-points) to 25 s (32 atoms, 20 k-points, light settings) on 4 vCPUs (AMD EPYC), summing to 3.1 min.", "r²SCAN+U single point, 19 runs (spin-polarised): from 9 s (16 atoms, 180 k-points, light settings) to 69 s (32 atoms, 240 k-points) on 16 vCPUs, summing to 7.3 min.", "r²SCAN+U search for the lowest filling of the orbitals, 2 runs (spin-polarised, light settings): 20 s (32 atoms, 12 k-points) and 39 s (16 atoms, 24 k-points) on 4 vCPUs (AMD EPYC).", "r²SCAN+U relaxation, 5 runs (spin-polarised): from 20 s (16 atoms, 240 k-points, 6 steps) to 99 s (32 atoms, 240 k-points, 5 steps) on 16 vCPUs (AMD EPYC), summing to 4.9 min.", "r²SCAN+U single point (16 atoms, 180 k-points, light settings): 28 s on 4 vCPUs (AMD EPYC).", "r²SCAN+U single point with band energies, 3 runs (32 atoms, 240 k-points, spin-polarised): from 46 s (bands at 22 k-points) to 76 s (bands at 147 k-points) on 16 vCPUs (AMD EPYC), summing to 3.3 min.", "Together these used 4.4 vCPU-hours."]}}